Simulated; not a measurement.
{"formula": "ScGa7N8", "space_group": "Cm", "property": "a calculation that gave no result", "of": {"calculation": "a search for hops in a learned potential", "settings": {"ion": "N", "by": "interstitial"}}, "method": {"name": "a search for hops in a learned potential, for the crystal as relaxed in r²SCAN", "program": "UPET 0.3.1, and the DFT code"}, "notes": ["The remaining notes are on the crystal's structure and ground state.", "The gap in r²SCAN is typically 20 to 30% too narrow, by our tests."], "structure": {"cell": {"a": 10.434, "b": 6.445, "c": 7.64, "beta": 133}, "sites": [["Sc", "2a", 0, 0, 0], ["Ga", "2a", 0.0884, 0, 0.6671], ["Ga", "2a", 0.504, 0, 0.0043], ["Ga", "2a", 0.5812, 0, 0.6645], ["Ga", "4b", 0.2518, 0.2526, 0.5012], ["Ga", "4b", 0.338, 0.248, 0.1709], ["N", "2a", 0.1984, 0, 0.9997], ["N", "2a", 0.2771, 0, 0.6679], ["N", "2a", 0.6937, 0, 0.0023], ["N", "2a", 0.7623, 0, 0.6538], ["N", "4b", 0.027, 0.2599, 0.1763], ["N", "4b", 0.4406, 0.2518, 0.5021]], "relaxed_in": "r²SCAN", "starting_structure": "an ordered model of a disordered alloy, made by putting other elements into a structure from the Materials Project or the Crystallography Open Database and relaxing it with the learned potential PET-OMat"}, "ground_state": {"method": "r²SCAN", "program": "dft", "energy_above_hull_meV_per_atom": 71, "magnetic_order": "none"}, "notes_on_the_results": {"notes": ["No barrier is given for interstitial N, since the search in the learned potential failed to reach the saddle of a hop that may decide the barrier, and a second search, in PET-OMat, gave no sound path either. So DFT had no sound path to calculate. The search ran in the learned potential PET-MAD, in a supercell of 64 atoms that repeats every 10.0 Å, with the crystal's lattice held. The interstitial and its saddles were then relaxed again in a cell of 320 atoms (15.3 Å), whose energies are given. The potential has no notion of charge. The interstitial can rest in several forms. Form A is at (0.29, 0.50, 0.08), with 2 Ga at 1.95 Å and 1 N at 1.31 Å. Form B, which is 0.11 eV higher, is at (0.22, 0.44, 0.96), with 2 Ga at 1.95 Å and 1 N at 1.31 Å. Form C, which is 0.21 eV higher, is at (0.60, 0.50, 0.88), with 1 Ga at 1.84 Å, 1 Sc at 2.02 Å and 1 N at 1.31 Å. Form D, which is 0.27 eV higher, is at (0.20, 0.09, 0.06), with 1 Ga at 1.83 Å, 1 Sc at 2.01 Å and 1 N at 1.31 Å. Form E, which is 0.29 eV higher, is at (0.52, 0.21, 0.07), with 1 Ga at 1.82 Å, 1 Sc at 2.00 Å and 1 N at 1.31 Å. Form F, which is 0.27 eV higher, is at (0.34, 0.07, 0.72), with 2 Ga at 1.94 Å and 1 N at 1.29 Å. Form G, which is 0.33 eV higher, is at (0.32, 0.40, 0.69), with 1 Ga at 1.83 Å, 1 Sc at 2.00 Å and 1 N at 1.31 Å. Form H, which is 0.41 eV higher, is at (0.25, 0.50, 0.75), with 1 Ga at 1.84 Å, 1 Sc at 2.02 Å and 1 N at 1.31 Å. Energies are counted from the interstitial's lowest form. The interstitial's lowest hops are one from form C to form D, in which 2 atoms move together, by 0.79 and 0.78 Å, with its saddle at 0.40 eV; one from form D to form D, in which 2 atoms move together, by 0.79 and 0.79 Å, at 0.41 eV; one from form G to form G, in which 2 atoms move together, by 0.84 and 0.84 Å, at 0.50 eV; one from form G to form H, in which 2 atoms move together, by 0.84 and 0.81 Å, at 0.59 eV; one from form F to form F, of 0.69 Å, at 1.04 eV. Of 80 candidate hops, 45 were followed to a saddle. As the potential relaxes them, without DFT, the hops that it followed to a saddle cross the crystal in the (2 0 −1) plane at 2.62 eV, which is at best an upper limit. That figure doesn't count as a value. Halfway along, and roughly relaxed by the potential in the smaller cell, one hop whose saddle wasn't reached lies at 0.77 eV. The search broke down there, so that is no result. Its band had its highest image at 29.41 eV when given up, which is no result either. The search was then repeated with PET-OMat as the potential. As the potential relaxes them, without DFT, the hops that it followed to a saddle cross the crystal in the ab plane at 2.00 eV, which is at best an upper limit. That figure doesn't count as a value. Halfway along, and roughly relaxed by the potential in the smaller cell, 3 hops whose saddles weren't reached lie at 0.06 eV, 0.98 eV and 1.64 eV. The search broke down there, so that is no result. 2 of their bands had their highest images at 2.64 eV and 26.76 eV when given up, which is no result either. Every barrier, place, length and energy here, but the perfect crystal's, comes from structures that the learned potential relaxed and DFT didn't. Fixed settings of the search for hops, unless a run says otherwise: BFGS relaxes the defect's forms to 0.015 eV/Å or for 150 steps, whichever comes first. A band starts with 5 to 9 images between its ends, and has springs of 1 eV/Å² and the improved tangent. FIRE moves it to 0.3 eV/Å or for 25 steps, and then, with its top image climbing and looser limits for the others, to 0.04 eV/Å or for 80 steps. A band that passes a resting place is split there. A top image that hasn't settled is then moved on its own, by BFGS. A hop is given up if its ends relax to other places, if over 0.12 eV/Å is left on its top image, or if an atom jumps over 2.2 Å between images. In a larger cell BFGS relaxes each form and saddle to 0.01 eV/Å or for 110 steps, with a saddle kept from moving along its band. Any band still running 120 minutes into the search is stopped, and so is any relaxation at 180 minutes. Within one search, any second potential only recalculates the energies, with no atom moved, and its figures aren't given here."]}, "run_times": {"this_calculation": ["The learned potential PET-MAD, relaxations and nudged elastic bands for an interstitial's hops (65 atoms, at least 45 paths, minima and saddles relaxed again with 321 atoms): 2.1 h on 16 vCPUs (Intel Xeon).", "The learned potential PET-OMat, relaxations and nudged elastic bands for an interstitial's hops (65 atoms, at least 50 paths, minima and saddles relaxed again with 321 atoms): 2.0 h on 16 vCPUs (Intel Xeon).", "Together these used 65 vCPU-hours."]}}